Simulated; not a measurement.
{"formula": "Mo3S4", "space_group": "R-3", "property": "Bader charges", "method": {"name": "r²SCAN, with Bader's analysis of the density", "program": "our DFT code", "known_error": "In our tests on over 100 crystals, our DFT code's and VASP's mean charges of an element differed by 0.01 e in the median, and by about 0.3 e at most, in perchlorates, where our DFT code's match a calculation with all the electrons."}, "notes": ["Sites are numbered by element in the order of the structure's list, and are given only where an element's atoms differ by 0.05 e or more.", "A Bader charge is not an oxidation state: in a salt it's usually smaller, and in an alloy it also counts how the atoms share the space.", "Our own script averages the atoms' charges, and gives any maximum of the density on a bond between two like atoms of a non-metal or metalloid to those atoms.", "Electrons between the atoms, as in an electride, count as an atom's unless the density has a maximum there."], "caution": "The crystal's structure or ground state is in some doubt; see the notes after the results.", "values": {"mean_charges_e": {"Mo": 1.08, "S": -0.81}, "charges_of_unlike_sites_e": {"S1": -0.72, "S2": -0.84}, "mean_basin_volumes_Å3": {"Mo": 13.2, "S": 23.8}}, "structure": {"cell": {"a": 9.243, "c": 10.956}, "sites": [["Mo", "18f", 0.0137, 0.1743, 0.3897], ["S", "6c", 0, 0, 0.2206], ["S", "18f", 0.019, 0.3785, 0.2476]], "relaxed_in": "r²SCAN", "starting_structure": "a measured one from the Crystallography Open Database"}, "ground_state": {"method": "r²SCAN", "program": "our DFT code", "energy_above_hull_meV_per_atom": 51, "magnetic_order": "none"}, "notes_on_the_results": {"notes": ["The remaining notes are on the crystal's structure and ground state.", "Only estimates put some other structures of this formula higher, so one may still be lower. They rest on stored DFT results in our DFT code's r²SCAN+rVV10, shifted by a fit to the scale of our DFT code's r²SCAN. Only the shift depends on structures that a learned potential relaxed."]}, "run_times": {"this_property": ["Our DFT code, r²SCAN single point with Bader charges (14 atoms, 324 k-points): 41 s on 16 vCPUs (AMD EPYC)."]}}